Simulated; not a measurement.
{"property": "how strain changes a point defect's energies", "host": "bcc Mo", "formula": "Mo", "defect": "Sc on a site of Mo", "symbol": "Sc_Mo", "method": "Plane-wave PAW DFT, in a supercell of 128 sites with 6×6×6 k-points, Methfessel–Paxton smearing of 0.2 eV and the defect's own symmetry, at 0 K and without vibrations, dispersion or spin–orbit coupling. It started on that site and was rattled and relaxed, and no other site was searched. PBEsol relaxed the atoms to 0.005 eV/Å without strain, and to 0.01 at each strain of the series. r²SCAN and RPBE each moved the atoms again, without strain. Each method has its own lattice and elastic constants, and its cutoff's middle is 390 eV in PBEsol, 450 eV in r²SCAN and 390 eV in RPBE. Each relaxed cell was searched for lower electronic states of that symmetry. A strained one starts from the unstrained structure and magnetic order, so another form may come lower under strain. Dipoles come from the stress less the perfect supercell's, averaged over the defect's own symmetry.", "known_error": "On about 4×4×4 k-points the main method (PBEsol, or RPBE in Fe, Co and Ni) missed 63 measured volumes of solutes and vacancies in elemental metals by just over 25% of their mean size on average, with every clear sign right, which narrowly fails a mark that was set beforehand. It was worst in iron and for both vacancies that were checked, whose contractions came out about twice the measured ones. No compound was checked. The series' departures from straight lines depend on the k-mesh, and are unsure.", "definitions": "Strain and stress are positive in tension. The conventional cell's a lies along x and its b in the plane of x and y, and tensors are listed as xx, yy, zz, yz, xz and xy. The elastic dipole is minus the formation energy's slope in the strain, with the atoms' chemical potentials fixed. The relaxation volume is that energy's slope in the pressure, where 1 Å³ is 6.24 meV/GPa. It's the crystal's change of volume at a fixed number of sites. An atom's listed neighbours are only its nearest, and may leave out bonds that are over about a tenth longer. Under biaxial strain the crystal is a film on the named plane with a free face, and under uniaxial stress a bar along the named direction with free sides, both by linear elasticity.", "notes": [], "host_crystal": {"space_group": "Im-3m", "a_b_c_Å": {"PBEsol": [3.13, 3.13, 3.13], "r²SCAN": [3.151, 3.151, 3.151], "RPBE": [3.175, 3.175, 3.175]}, "volume_per_atom_Å3": {"PBEsol": 15.33, "r²SCAN": 15.64, "RPBE": 16.0}, "bulk_modulus_GPa": {"PBEsol": 280, "r²SCAN": 272, "RPBE": 249}, "elastic_constants_in_PBEsol_GPa": {"C11": 498, "C12": 171, "C44": 106}}, "structure_in_PBEsol": {"point_group_within_0.04_Å": "m-3m", "in_words": "One Sc has 8 Mo at 2.75 Å, and lies on a site of Mo, which in the perfect crystal has 8 neighbours at a mean 2.71 Å.", "nearest_atoms_Å": ["Sc 0.00 0.00 0.00", "Mo 1.59 1.59 -1.59", "Mo -1.59 -1.59 1.59", "Mo -1.59 -1.59 -1.59", "Mo -1.59 1.59 -1.59", "Mo 1.59 1.59 1.59", "Mo 1.59 -1.59 -1.59", "Mo 1.59 -1.59 1.59", "Mo -1.59 1.59 1.59"]}, "Bader_charges_and_volumes_in_PBEsol": "Sc +1.20 e and 9.9 Å³", "elastic_dipole_eV": {"PBEsol": [4.5, 4.5, 4.5, 0.0, 0.0, 0.0], "r²SCAN": [4.9, 4.9, 4.9, 0.0, 0.0, 0.0], "RPBE": [5.1, 5.1, 5.1, 0.0, 0.0, 0.0]}, "relaxation_volume_Å3": {"PBEsol": 2.6, "r²SCAN": 2.9, "RPBE": 3.3}, "slopes_of_the_formation_energy": {"meV_per_%_of_biaxial_strain": {"(1 1 0)": {"PBEsol": -49, "r²SCAN": -55, "RPBE": -56}}, "meV_per_%_of_strain_under_uniaxial_stress": {"[1 0 0]": {"PBEsol": -22, "r²SCAN": -25, "RPBE": -25}}}, "agreement_of_the_methods": "Each of the defect's volumes and slopes has 3 methods. Of the 3 that aren't close to zero, they agree on every sign, and their range is a median 14% of the largest size.", "series_in_PBEsol": {"hydrostatic_pressure": {"volume_change_%": [-1.5, 0.0, 1.5], "pressure_GPa": [4.34, 0.0, -4.06], "defect": {"change_in_formation_energy_meV": [64, 0, -70], "mean_distance_from_Sc_to_its_8_nearest_Mo_Å": [2.738, 2.755, 2.772]}}, "biaxial_strain_on_(1 1 0)": {"strain_%": [-2.0, -1.0, 0.0, 1.0, 2.0], "stress_GPa": [-10.17, -4.84, 0.0, 4.36, 8.28], "volume_change_per_unit_strain": 1.09, "defect": {"change_in_formation_energy_meV": [87, 47, 0, -50, -105], "mean_distance_from_Sc_to_its_8_nearest_Mo_Å": [2.73, 2.742, 2.755, 2.767, 2.78]}}, "uniaxial_stress_along_[1 0 0]": {"strain_%": [-1.0, 0.0, 1.0], "stress_GPa": [-4.2, 0.0, 4.0], "volume_change_per_unit_strain": 0.49, "defect": {"change_in_formation_energy_meV": [22, 0, -22], "mean_distance_from_Sc_to_its_8_nearest_Mo_Å": [2.749, 2.755, 2.76]}}}, "run_times": ["PBEsol relaxation, in the DFT code (128 atoms): 106 s on 32 vCPUs (AMD EPYC).", "PBEsol relaxation and search for lower states of the perfect supercell, in the DFT code (128 atoms): 113 s on 32 vCPUs (AMD EPYC).", "PBEsol relaxation and search for lower states, in the DFT code (128 atoms): 819 s on 32 vCPUs (AMD EPYC).", "PBEsol relaxations and searches for lower states under strain of the perfect supercell, in the DFT code, 3 runs (128 atoms): 189 to 1,262 s each on 32 vCPUs (AMD EPYC).", "PBEsol relaxations and searches for lower states under strain, in the DFT code, 3 runs (128 atoms): 1,070 to 2,794 s each on 32 vCPUs (AMD EPYC).", "r²SCAN relaxation and search for lower states of the perfect supercell, in the DFT code (128 atoms): 97 s on 32 vCPUs (AMD EPYC).", "r²SCAN relaxation and search for lower states, in the DFT code (128 atoms): 456 s on 32 vCPUs (AMD EPYC).", "RPBE relaxation and search for lower states of the perfect supercell, in the DFT code (128 atoms): 63 s on 32 vCPUs (AMD EPYC).", "RPBE relaxation and search for lower states, in the DFT code (128 atoms): 435 s on 32 vCPUs (Intel Xeon)."]}